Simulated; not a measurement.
{"formula": "BaErCuS3", "space_group": "Cmcm", "property": "band gap under pressure", "method": {"name": "r²SCAN, from cells of slightly less and more volume with the shape and atoms relaxed, at 0 K", "program": "our DFT code", "known_error": "In our tests of r²SCAN on nine mostly stiff crystals without moments, the gap's dE/d ln V was on average 1.0 eV from the measured one and its dE/dP 7 meV per GPa, though a soft crystal's error per GPa can be many times that; none of those tests used our PAW files with 4f in the core."}, "notes": ["With 4f held in the core, the band edges are those of the other electrons, and the real crystal may have a 4f level between them.", "The remaining notes are on the crystal's structure and ground state.", "Er is calculated as trivalent, with its 4f electrons held in the core, so their moment and levels are left out. Its PAW file is pslibrary's, regenerated with an added f projector that was set by agreement with VASP.", "r²SCAN puts Cu's and Ag's filled d levels too high, so such a compound's gap is typically 0.6 to 1.1 eV too narrow, and can close."], "caution": "Some of these results are doubtful; see the notes after them.", "values": {"gap_slope_with_pressure_meV_per_GPa": -15.0, "gap_slope_with_log_volume_eV": 0.91, "least_direct_gap_slope_with_log_volume_eV": 0.08, "hydrostatic_bulk_modulus_GPa": 60.3}, "structure": {"cell": {"a": 3.984, "b": 13.522, "c": 10.139}, "sites": [["Ba", "4c", 0, 0.256, 0.25], ["Er", "4a", 0, 0, 0], ["Cu", "4c", 0, 0.5322, 0.25], ["S", "4c", 0, 0.9351, 0.25], ["S", "8f", 0, 0.3696, 0.562]], "relaxed_in": "r²SCAN", "starting_structure": "a calculated one from the Materials Project"}, "ground_state": {"method": "r²SCAN", "program": "our DFT code", "energy_above_hull_meV_per_atom": 0, "band_gap_eV": 1.39, "magnetic_order_without_4f_moments": "none"}, "notes_on_the_results": {"notes": ["With 2% less and more volume (steps of 0.02 in ln V), and the shape and atoms relaxed, the pressure changes by +1.26 and −1.15 GPa, which is a bulk modulus of 60.3 GPa. Each 1% of volume changes a by 0.28%, b by 0.42% and c by 0.30%.", "The r²SCAN gap changes by −20 meV when squeezed and by +16 meV when stretched, so dE/d ln V is 0.91 eV and dE/dP is −15.0 meV per GPa.", "The least direct gap changes by −3 meV when squeezed and by +1 meV when stretched, so its dE/d ln V is 0.08 eV and its dE/dP is −1.3 meV per GPa. The two sides differ, so that slope is rough.", "A slope of under 1 eV in the volume is within the method's error, so even its sign is unsure.", "The remaining notes are on the crystal's structure and ground state.", "Learned potentials relaxed some other structures of this formula and put them higher, and DFT didn't calculate them, so one may still be lower."]}, "run_times": {"this_property": ["Our DFT code, r²SCAN relaxation in a fixed cell, 6 runs (12 atoms, 144 k-points): from 9 s (3 steps) to 34 s (4 steps) on 16 vCPUs (AMD EPYC), summing to 91 s.", "Our DFT code, r²SCAN single point with band energies, 3 runs (12 atoms, 48 k-points, bands at 31 k-points): 18 to 20 s each on 4 vCPUs (AMD EPYC), summing to 57 s.", "Together these used 28 vCPU-minutes."]}}